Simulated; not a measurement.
{"material": "monolayer BiOCl on Cu(100)", "family": "contacts to monolayer semiconductors", "design": {"channel": "BiOCl", "contact": "Cu", "face": "(100)"}, "system": "monolayer BiOCl on Cu(100)", "channel": "BiOCl", "contact": "Cu", "contact_structure": "fcc", "contact_face": "(100)", "method": "One unstrained sheet on a slab of the contact, relaxed in r²SCAN+rVV10 by our DFT code, with 0.1 eV of Gaussian smearing, from a structure that the learned potential PET-MAD had chosen and relaxed. The Fermi level and the electrostatic potential are from r²SCAN+rVV10 single points in our DFT code. The work of separation is from r²SCAN+rVV10 single points on the whole and its two parts, in our DFT code. The free sheet's HSE06 band edges, from our DFT code, with spin–orbit shifts from HSE06 runs with and without the coupling in our DFT code, are placed by the electrostatic potential at the sheet's innermost atoms. The values are the cells' weighted mean. The check against measurements used spin–orbit shifts from r²SCAN+rVV10 in VASP, and wasn't repeated with the shifts that are used here.", "check_against_measurements": {"summary": "Against published spectra of 18 monolayers on clean conductors (such as those of Bruix et al.), hole barriers were 0.20 eV off (root mean square, and 0.64 at worst), and the change from one channel to another 0.13 eV off, while three monolayer transistors' electron barriers (Xing et al. and Liu et al.) were 0.16 to 0.63 eV under the calculated ones. The change from one contact to another is much less sure: in those spectra it was 0.23 eV off, no better than predicting no change (0.20), and in devices, mostly of thicker flakes that were calculated as one sheet, it was 0.34 eV off against 0.42, a gain that rests on one laboratory's series, with only 5 of 14 large calculated changes measured at half their size or more. One more measured contact gave no result, as its relaxation didn't settle. A later comparison, with one spectrum each of MoSSe, WSSe, PtTe₂, phosphorene, arsenene and PbI₂ (such as that of Sakano et al.), was worse: their hole barriers were 0.38 eV off (0.73 for phosphorene), and a change of channel 0.41 eV, against 0.73 for predicting none. Beyond those, only the dichalcogenides of Mo and W, PtSe₂, InSe and GaSe were compared. The other properties, the metallic compounds and most of the other contacts weren't.", "properties": {"electron barrier": {"bar": "missed, with an error of 0.23 eV in a change of contact in spectra, against 0.20 for predicting no change, though it met the bar in devices and, over all the spectra, for a change of channel", "least_change_taken_as_resolved": "0.45 eV"}, "hole barrier": {"bar": "missed, with an error of 0.23 eV in a change of contact in spectra, against 0.20 for predicting no change, though it met the bar in devices and, over all the spectra, for a change of channel", "least_change_taken_as_resolved": "0.45 eV"}}, "failed": {"a barrier's change between two contacts, against spectra": "an error in a change of 0.23 eV, against a bar of 0.40 and 0.20 for predicting no change, though it beat that against devices"}}, "limits": "This is an ideal, clean and static contact to an undoped sheet, unlike a metal that is evaporated straight onto one. The free sheet's edges are moved rigidly, which leaves out the contact's screening of the gap and the mixing of their states. Barriers read from transistors can be far lower. Only pure Fe, Co and Ni have spin, and no charge density wave is looked for, though a contact's free top layer can relax into one. The sheet can shift one thin slab's work function by up to about 0.3 eV.", "caution": "Some of these results are doubtful; see the notes after them.", "definitions": "The electron barrier is the sheet's conduction edge less the Fermi level, and the hole barrier the Fermi level less its valence edge. The spacing is between the two facing planes of atoms. The work of separation parts the two without letting either relax.", "free_sheet": {"structure": "matlockite type", "lattice_A": [3.851, 3.851], "ionisation_energy_eV": 8.152, "electron_affinity_eV": 4.731}, "values": {"electron_barrier_eV": -0.46, "hole_barrier_eV": 3.881, "work_function_of_slab_underside_eV": 4.594, "vacuum_level_change_on_adding_sheet_eV": -0.284, "rigid_work_of_separation_J_per_m2": 0.458, "spacing_between_outer_planes_A": 2.516}, "cells": [{"contact_thickness": "5 planes", "contact_strains": [0.0197, 0.0197], "area_A2": 59.34, "weight": 0.5, "values": {"electron_barrier_eV": -0.471, "hole_barrier_eV": 3.892, "work_function_of_slab_underside_eV": 4.57, "vacuum_level_change_on_adding_sheet_eV": -0.277, "rigid_work_of_separation_J_per_m2": 0.461, "spacing_between_outer_planes_A": 2.515}, "largest_force_eV_per_A": 0.007, "structure_from_learned_potential": {"cell_A": [[7.703, 0.0, 0.0], [0.0, 7.703, 0.0], [0.0, 0.0, 28.705]], "symbols": ["Bi", "Cl", "Bi", "O", "O", "Cl", "Bi", "Cl", "Bi", "O", "O", "Cl", "Bi", "Cl", "Bi", "O", "O", "Cl", "Bi", "Cl", "Bi", "O", "O", "Cl", "Cu", "Cu", "Cu", "Cu", "Cu", "Cu", "Cu", "Cu", "Cu", "Cu", "Cu", "Cu", "Cu", "Cu", "Cu", "Cu", "Cu", "Cu", "Cu", "Cu", "Cu", "Cu", "Cu", "Cu", "Cu", "Cu", "Cu", "Cu", "Cu", "Cu", "Cu", "Cu", "Cu", "Cu", "Cu", "Cu", "Cu", "Cu", "Cu", "Cu", "Cu", "Cu", "Cu", "Cu", "Cu"], "positions_A": [[4.651, 5.635, 20.317], [6.578, 7.561, 21.701], [6.578, 7.563, 17.801], [4.645, 7.562, 19.021], [6.578, 5.642, 19.043], [4.683, 5.607, 16.331], [4.65, 9.488, 20.319], [6.578, 11.413, 21.705], [6.577, 11.411, 17.793], [4.645, 11.411, 19.044], [6.577, 9.481, 19.043], [4.692, 9.52, 16.309], [8.501, 5.636, 20.319], [10.429, 7.561, 21.697], [10.428, 7.559, 17.792], [8.51, 7.561, 19.023], [10.427, 5.641, 19.02], [8.468, 5.595, 16.308], [8.502, 9.487, 20.319], [10.43, 11.412, 21.701], [10.425, 11.41, 17.8], [8.508, 11.412, 19.044], [10.428, 9.48, 19.022], [8.459, 9.533, 16.305], [5.14, 5.133, 13.941], [5.14, 2.568, 13.935], [5.138, -0.003, 13.876], [2.572, 5.133, 13.877], [2.571, 2.581, 13.862], [2.57, -0.002, 13.853], [0.001, 5.132, 13.935], [0.0, 2.569, 13.928], [-0.013, -0.004, 13.861], [6.419, 6.419, 12.202], [6.419, 3.852, 12.202], [6.419, 1.284, 12.202], [3.852, 6.419, 12.202], [3.852, 3.852, 12.202], [3.852, 1.284, 12.202], [1.284, 6.419, 12.202], [1.284, 3.852, 12.202], [1.284, 1.284, 12.202], [0.0, 0.0, 10.447], [0.0, 5.135, 10.447], [0.0, 2.568, 10.447], [5.135, 0.0, 10.447], [5.135, 5.135, 10.447], [5.135, 2.568, 10.447], [2.568, 0.0, 10.447], [2.568, 5.135, 10.447], [2.568, 2.568, 10.447], [1.284, 1.284, 8.686], [1.284, 6.419, 8.686], [1.284, 3.852, 8.686], [6.419, 1.284, 8.686], [6.419, 6.419, 8.686], [6.419, 3.852, 8.686], [3.852, 1.284, 8.686], [3.852, 6.419, 8.686], [3.852, 3.852, 8.686], [2.568, 2.568, 7.0], [2.568, 0.0, 7.0], [2.568, 5.135, 7.0], [0.0, 2.568, 7.0], [0.0, 0.0, 7.0], [0.0, 5.135, 7.0], [5.135, 2.568, 7.0], [5.135, 0.0, 7.0], [5.135, 5.135, 7.0]]}, "structure_after_dft": {"cell_A": [[7.703, 0.0, 0.0], [0.0, 7.703, 0.0], [0.0, 0.0, 28.705]], "symbols": ["Bi", "Cl", "Bi", "O", "O", "Cl", "Bi", "Cl", "Bi", "O", "O", "Cl", "Bi", "Cl", "Bi", "O", "O", "Cl", "Bi", "Cl", "Bi", "O", "O", "Cl", "Cu", "Cu", "Cu", "Cu", "Cu", "Cu", "Cu", "Cu", "Cu", "Cu", "Cu", "Cu", "Cu", "Cu", "Cu", "Cu", "Cu", "Cu", "Cu", "Cu", "Cu", "Cu", "Cu", "Cu", "Cu", "Cu", "Cu", "Cu", "Cu", "Cu", "Cu", "Cu", "Cu", "Cu", "Cu", "Cu", "Cu", "Cu", "Cu", "Cu", "Cu", "Cu", "Cu", "Cu", "Cu"], "positions_A": [[4.639, 5.642, 20.309], [6.565, 7.567, 21.692], [6.567, 7.569, 17.786], [4.634, 7.569, 19.025], [6.565, 5.648, 19.048], [4.672, 5.609, 16.384], [4.639, 9.494, 20.311], [6.565, 11.42, 21.693], [6.566, 11.418, 17.79], [4.633, 11.419, 19.048], [6.565, 9.488, 19.049], [4.673, 9.532, 16.377], [8.491, 5.642, 20.311], [10.416, 7.567, 21.69], [10.415, 7.569, 17.782], [8.495, 7.568, 19.027], [10.416, 5.647, 19.026], [8.452, 5.608, 16.377], [8.49, 9.494, 20.313], [10.416, 11.419, 21.692], [10.415, 11.418, 17.786], [8.496, 11.419, 19.049], [10.416, 9.489, 19.028], [8.453, 9.532, 16.377], [5.138, 5.133, 13.91], [5.138, 2.57, 13.898], [5.143, -0.002, 13.841], [2.57, 5.127, 13.841], [2.57, 2.578, 13.836], [2.571, -0.003, 13.825], [-0.002, 5.132, 13.897], [-0.004, 2.571, 13.884], [-0.01, -0.002, 13.836], [6.419, 6.419, 12.182], [6.419, 3.852, 12.182], [6.419, 1.284, 12.182], [3.852, 6.419, 12.182], [3.852, 3.852, 12.182], [3.852, 1.284, 12.182], [1.284, 6.419, 12.182], [1.284, 3.852, 12.182], [1.284, 1.284, 12.182], [0.0, 0.0, 10.437], [0.0, 5.135, 10.437], [0.0, 2.568, 10.437], [5.135, 0.0, 10.437], [5.135, 5.135, 10.437], [5.135, 2.568, 10.437], [2.568, 0.0, 10.437], [2.568, 5.135, 10.437], [2.568, 2.568, 10.437], [1.284, 1.284, 8.698], [1.284, 6.419, 8.698], [1.284, 3.852, 8.698], [6.419, 1.284, 8.698], [6.419, 6.419, 8.698], [6.419, 3.852, 8.698], [3.852, 1.284, 8.698], [3.852, 6.419, 8.698], [3.852, 3.852, 8.698], [2.568, 2.568, 7.023], [2.568, 0.0, 7.023], [2.568, 5.135, 7.023], [0.0, 2.568, 7.023], [0.0, 0.0, 7.023], [0.0, 5.135, 7.023], [5.135, 2.568, 7.023], [5.135, 0.0, 7.023], [5.135, 5.135, 7.023]]}}, {"contact_thickness": "6 planes", "contact_strains": [0.0197, 0.0197], "area_A2": 59.34, "weight": 0.5, "values": {"electron_barrier_eV": -0.448, "hole_barrier_eV": 3.87, "work_function_of_slab_underside_eV": 4.617, "vacuum_level_change_on_adding_sheet_eV": -0.29, "rigid_work_of_separation_J_per_m2": 0.456, "spacing_between_outer_planes_A": 2.516}, "largest_force_eV_per_A": 0.007, "structure_from_learned_potential": {"cell_A": [[7.703, 0.0, 0.0], [0.0, 7.703, 0.0], [0.0, 0.0, 30.453]], "symbols": ["Bi", "Cl", "Bi", "O", "O", "Cl", "Bi", "Cl", "Bi", "O", "O", "Cl", "Bi", "Cl", "Bi", "O", "O", "Cl", "Bi", "Cl", "Bi", "O", "O", "Cl", "Cu", "Cu", "Cu", "Cu", "Cu", "Cu", "Cu", "Cu", "Cu", "Cu", "Cu", "Cu", "Cu", "Cu", "Cu", "Cu", "Cu", "Cu", "Cu", "Cu", "Cu", "Cu", "Cu", "Cu", "Cu", "Cu", "Cu", "Cu", "Cu", "Cu", "Cu", "Cu", "Cu", "Cu", "Cu", "Cu", "Cu", "Cu", "Cu", "Cu", "Cu", "Cu", "Cu", "Cu", "Cu", "Cu", "Cu", "Cu", "Cu", "Cu", "Cu", "Cu", "Cu", "Cu"], "positions_A": [[0.629, 0.688, 22.068], [2.556, 2.615, 23.445], [2.555, 2.614, 19.549], [0.637, 2.615, 20.774], [2.556, 0.694, 20.771], [0.588, 0.65, 18.063], [0.629, 4.543, 22.068], [2.557, 6.468, 23.449], [2.555, 6.466, 19.548], [0.638, 6.466, 20.793], [2.556, 4.535, 20.77], [0.596, 4.575, 18.07], [4.482, 0.689, 22.068], [6.407, 2.616, 23.45], [6.407, 2.614, 19.55], [4.476, 2.615, 20.773], [6.408, 0.695, 20.793], [4.529, 0.651, 18.062], [4.482, 4.542, 22.068], [6.408, 6.468, 23.453], [6.406, 6.466, 19.542], [4.475, 6.467, 20.793], [6.408, 4.534, 20.795], [4.523, 4.577, 18.066], [5.138, 5.137, 15.683], [5.147, 2.569, 15.609], [5.138, -0.001, 15.68], [2.568, 5.145, 15.608], [2.568, 2.57, 15.597], [2.568, -0.01, 15.606], [-0.0, 5.139, 15.683], [-0.008, 2.57, 15.607], [0.0, -0.0, 15.682], [6.419, 6.419, 13.942], [6.419, 3.852, 13.942], [6.419, 1.284, 13.942], [3.852, 6.419, 13.942], [3.852, 3.852, 13.942], [3.852, 1.284, 13.942], [1.284, 6.419, 13.942], [1.284, 3.852, 13.942], [1.284, 1.284, 13.942], [0.0, 0.0, 12.19], [0.0, 5.135, 12.19], [0.0, 2.568, 12.19], [5.135, 0.0, 12.19], [5.135, 5.135, 12.19], [5.135, 2.568, 12.19], [2.568, 0.0, 12.19], [2.568, 5.135, 12.19], [2.568, 2.568, 12.19], [1.284, 1.284, 10.447], [1.284, 6.419, 10.447], [1.284, 3.852, 10.447], [6.419, 1.284, 10.447], [6.419, 6.419, 10.447], [6.419, 3.852, 10.447], [3.852, 1.284, 10.447], [3.852, 6.419, 10.447], [3.852, 3.852, 10.447], [2.568, 2.568, 8.689], [2.568, 0.0, 8.689], [2.568, 5.135, 8.689], [0.0, 2.568, 8.689], [0.0, 0.0, 8.689], [0.0, 5.135, 8.689], [5.135, 2.568, 8.689], [5.135, 0.0, 8.689], [5.135, 5.135, 8.689], [3.852, 3.852, 7.0], [3.852, 1.284, 7.0], [3.852, 6.419, 7.0], [1.284, 3.852, 7.0], [1.284, 1.284, 7.0], [1.284, 6.419, 7.0], [6.419, 3.852, 7.0], [6.419, 1.284, 7.0], [6.419, 6.419, 7.0]]}, "structure_after_dft": {"cell_A": [[7.703, 0.0, 0.0], [0.0, 7.703, 0.0], [0.0, 0.0, 30.453]], "symbols": ["Bi", "Cl", "Bi", "O", "O", "Cl", "Bi", "Cl", "Bi", "O", "O", "Cl", "Bi", "Cl", "Bi", "O", "O", "Cl", "Bi", "Cl", "Bi", "O", "O", "Cl", "Cu", "Cu", "Cu", "Cu", "Cu", "Cu", "Cu", "Cu", "Cu", "Cu", "Cu", "Cu", "Cu", "Cu", "Cu", "Cu", "Cu", "Cu", "Cu", "Cu", "Cu", "Cu", "Cu", "Cu", "Cu", "Cu", "Cu", "Cu", "Cu", "Cu", "Cu", "Cu", "Cu", "Cu", "Cu", "Cu", "Cu", "Cu", "Cu", "Cu", "Cu", "Cu", "Cu", "Cu", "Cu", "Cu", "Cu", "Cu", "Cu", "Cu", "Cu", "Cu", "Cu", "Cu"], "positions_A": [[0.628, 0.686, 22.05], [2.555, 2.613, 23.431], [2.554, 2.611, 19.52], [0.633, 2.611, 20.766], [2.554, 0.691, 20.767], [0.594, 0.651, 18.126], [0.628, 4.538, 22.049], [2.555, 6.464, 23.433], [2.554, 6.464, 19.522], [0.634, 6.463, 20.788], [2.554, 4.533, 20.766], [0.594, 4.571, 18.128], [4.48, 0.686, 22.05], [6.406, 2.613, 23.433], [6.406, 2.611, 19.522], [4.475, 2.611, 20.766], [6.406, 0.691, 20.788], [4.514, 0.651, 18.126], [4.48, 4.538, 22.049], [6.406, 6.464, 23.433], [6.406, 6.464, 19.526], [4.474, 6.463, 20.788], [6.406, 4.532, 20.788], [4.514, 4.571, 18.127], [5.14, 5.14, 15.648], [5.147, 2.568, 15.585], [5.14, -0.005, 15.644], [2.567, 5.146, 15.586], [2.567, 2.569, 15.568], [2.567, -0.012, 15.584], [-0.005, 5.14, 15.65], [-0.011, 2.568, 15.585], [-0.005, -0.005, 15.646], [6.419, 6.419, 13.924], [6.419, 3.852, 13.924], [6.419, 1.284, 13.924], [3.852, 6.419, 13.924], [3.852, 3.852, 13.924], [3.852, 1.284, 13.924], [1.284, 6.419, 13.924], [1.284, 3.852, 13.924], [1.284, 1.284, 13.924], [0.0, 0.0, 12.18], [0.0, 5.135, 12.18], [0.0, 2.568, 12.18], [5.135, 0.0, 12.18], [5.135, 5.135, 12.18], [5.135, 2.568, 12.18], [2.568, 0.0, 12.18], [2.568, 5.135, 12.18], [2.568, 2.568, 12.18], [1.284, 1.284, 10.452], [1.284, 6.419, 10.452], [1.284, 3.852, 10.452], [6.419, 1.284, 10.452], [6.419, 6.419, 10.452], [6.419, 3.852, 10.452], [3.852, 1.284, 10.452], [3.852, 6.419, 10.452], [3.852, 3.852, 10.452], [2.568, 2.568, 8.71], [2.568, 0.0, 8.71], [2.568, 5.135, 8.71], [0.0, 2.568, 8.71], [0.0, 0.0, 8.71], [0.0, 5.135, 8.71], [5.135, 2.568, 8.71], [5.135, 0.0, 8.71], [5.135, 5.135, 8.71], [3.852, 3.852, 7.029], [3.852, 1.284, 7.029], [3.852, 6.419, 7.029], [1.284, 3.852, 7.029], [1.284, 1.284, 7.029], [1.284, 6.419, 7.029], [6.419, 3.852, 7.029], [6.419, 1.284, 7.029], [6.419, 6.419, 7.029]]}}], "notes_on_the_results": {"notes": ["in the slab's own method the sheet's conduction edge lies at −0.25 eV from the Fermi level, so with 0.1 eV of smearing electrons enter that band and hold the Fermi level there; the electron barrier uses HSE06's edge with its spin–orbit shift, which lies at −0.21 eV from that one", "a negative electron barrier means that there is none, and its size is overstated, by up to 0.21 eV, since in the slab's own method, which has no spin–orbit coupling, that band begins to fill so much later"]}, "run_times": ["starting structure from the learned potential PET-MAD, 2 runs (69 to 78 atoms): 31 to 65 s each on 16 vCPUs (AMD EPYC).", "r²SCAN+rVV10 relaxation in our DFT code, 2 runs (69 to 78 atoms): 1,019 to 1,122 s each on 16 vCPUs (AMD EPYC).", "r²SCAN+rVV10 single point in our DFT code, 2 runs (69 to 78 atoms): 136 to 157 s each on 60 vCPUs (AMD EPYC, Intel Xeon).", "r²SCAN+rVV10 single points on the whole and its two parts in our DFT code, 2 runs (69 to 78 atoms): 137 to 181 s each on 16 vCPUs (AMD EPYC).", "HSE06 run on the free sheet of BiOCl for its spin–orbit shifts, without the coupling, started from r²SCAN, in our DFT code (6 atoms): 737 s on 16 vCPUs (Intel Xeon).", "HSE06 run on the free sheet of BiOCl for its spin–orbit shifts, with the coupling, started from r²SCAN, in our DFT code (6 atoms): 1,462 s on 16 vCPUs (Intel Xeon)."]}